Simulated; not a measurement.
{"formula": "LaMoO4", "space_group": "C2/c", "property": "band gap and magnetic moments under pressure", "method": {"name": "r²SCAN+U (U = 2.7 eV on Mo), from cells of slightly less and more volume with the shape and atoms relaxed, at 0 K", "program": "dft", "known_error": "In our tests of r²SCAN on nine mostly stiff crystals without moments, the gap's dE/d ln V was on average 1.0 eV from the measured one and its dE/dP 7 meV per GPa, though a soft crystal's error per GPa can be many times that, and those tests say nothing of a magnet's slopes."}, "notes": ["The remaining notes are on the crystal's structure and ground state.", "The gap in r²SCAN+U may be too narrow, but a U on Mo or W can also open a gap in a crystal that is really a metal.", "r²SCAN+U can choose the wrong magnetic order, or give one to a crystal that really has none.", "A U can give moments to a compound with one d electron that really has none, as it does the metal SrVO₃, and VO₂, whose ions really pair."], "caution": "The crystal's structure or ground state is in some doubt; see the notes after the results.", "structure": {"cell": {"a": 7.212, "b": 11.55, "c": 5.153, "beta": 129.7}, "sites": [["La", "4e", 0, 0.1333, 0.25], ["Mo", "4e", 0, 0.5966, 0.25], ["O", "8f", 0.1382, 0.2985, 0.6447], ["O", "8f", 0.2297, 0.4655, 0.187]], "relaxed_in": "r²SCAN+U (U = 2.7 eV on Mo)", "starting_structure": "a calculated one from the Alexandria database"}, "values": {"gap_slope_with_pressure_meV_per_GPa": -8.5, "gap_slope_with_log_volume_eV": 1.1, "least_direct_gap_slope_with_log_volume_eV": 1.21, "log_moment_slope_with_log_volume": 0.21, "hydrostatic_bulk_modulus_GPa": 129}, "ground_state": {"method": "r²SCAN+U", "program": "dft", "energy_above_hull_meV_per_atom": 10, "band_gap_eV": 1.12, "magnetic_order": "antiferromagnetic"}, "notes_on_the_results": {"notes": ["With 2% less and more volume (steps of 0.02 in ln V), and the shape and atoms relaxed, in the same magnetic order, the pressure changes by +2.74 and −2.42 GPa, which is a bulk modulus of 129 GPa. Each 1% of volume changes a by 0.38%, b by 0.46% and c by 0.30%, and the angles too.", "The r²SCAN+U gap changes by −20 meV when squeezed and by +24 meV when stretched, so dE/d ln V is 1.10 eV and dE/dP is −8.5 meV per GPa.", "The least direct gap changes by −22 meV when squeezed and by +26 meV when stretched, so its dE/d ln V is 1.21 eV and its dE/dP is −9.4 meV per GPa.", "The integral of the spin density's size, which is 0.18 μB per atom, changes by −0.41% when squeezed and by +0.42% when stretched, so d ln m/d ln V is 0.21.", "The remaining notes are on the crystal's structure and ground state.", "Learned potentials relaxed some other structures of this formula and put them higher, and DFT didn't calculate them, so one may still be lower.", "A U works against bonds between atoms of Mo or W, and favours moments in their place: in our tests with r²SCAN, it removed the pairs of MoO₂'s measured structure, and took the real La₂Mo₂O₇ from 9 to 67 meV per atom above the hull. Here such atoms have moments and lie near enough to bond, so those moments, the structure and any gap may be false, and the crystal may seem more stable than it is."]}, "run_times": {"this_property": ["r²SCAN+U relaxation in a fixed cell, 9 runs (24 atoms, 126 k-points, spin-polarised): from 2.7 min (6 steps) to 7.7 min (4 steps) on 16 vCPUs, summing to 52 min.", "r²SCAN+U single point with band energies, 3 runs (24 atoms, 126 k-points, spin-polarised): from 48 s (bands at 60 k-points) to 1.9 min (bands at 38 k-points) on 16 vCPUs, summing to 3.9 min.", "Together these used 15 vCPU-hours."]}}